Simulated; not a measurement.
{"material": "NiAl(110) on Ta₂C(0001) (anti-CdI₂ structure)", "family": "metal films on conducting carbides and nitrides", "design": {"metal": "NiAl(110)", "substrate": "Ta2C(0001)"}, "interface": "NiAl(110) on Ta₂C(0001) (anti-CdI₂ structure)", "metal_structure": "caesium chloride", "model": "A clean film on a clean face, at 0 K. It is strained to a common cell with at least six of its atoms to a layer, and never to a smaller one or a multiple of that, even where the two lattices match, so it usually meets the face at many different sites. The work of adhesion is the work to part them, or twice the metal's surface energy if that is less. The contact angle follows from it by the Young–Dupré equation.", "method": "r²SCAN+rVV10 with PAW at 450 eV, in the DFT code. The learned potential PET-MAD searched for the face's reconstruction and the film's placing, and DFT relaxed the lowest that it found, with the ceramic's lower half held and the film's outer layers rigid. There is no dipole correction. Each material's crystal and surface energy, and an insulator's band edges, were calculated once beforehand, and aren't among this design's timed runs.", "check_against_measurements": {"summary": "The work of adhesion was compared with published wetting, mostly read at second hand (Samsonov 1980, Xiao 1996, Nicholas 1998, Frage 2002, and others). Nearly all is of liquid drops, whose works were divided by 0.78, the median ratio of the liquids' measured tensions to the calculated surface energies. Only six pairs on these crystals were scored, too few for a verdict. Changes between Ag, Cu, Co and Ni on TiN were 0.89 J/m² off, against 1.68 for predicting none. The one change of substrate was 2.7 J/m² off, against a single doubtful angle for Co on ZrN, so the least change is supported only for a change of metal. On TiN and TiC, Ag, Cu, Co and Sn came out 0.5 to 1.2 J/m² too high. Pairs that reacted in the laboratory or were disputed were left out, though some are allowed here, such as Co on TiC. The angle was not scored, and the height is unchecked. Those six are all on the rock salt structure. Two that were found later, Cu on Mo₂C and Ag on Ti₂SnC, were missed by 0.1 and 0.2 J/m². The second was calculated to wet fully, so its value is just twice silver's surface energy. The other structures are unchecked, as are films of Sb, Bi and compounds.", "properties": {"work of adhesion": {"bar": "missed, with an error in a change of 1.30 J/m² where at most 0.45 was allowed, on 4 independent changes where 8 were needed", "least_change_taken_as_resolved": "1.5 J/m²"}}}, "warnings": ["The film is perfectly ordered, and none of its elements is let gather at a face. Its contact angle is only formal."], "work_of_adhesion_J_per_m2": 4.0, "work_to_part_J_per_m2": 4.43, "work_to_part_before_sides_relax_J_per_m2": 4.9, "work_to_part_by_PET_MAD_J_per_m2": 3.92, "given_back_as_sides_relax_J_per_m2": {"film": 0.39, "ceramic": 0.08}, "contact_angle_degrees": 0, "metal_surface_energy_J_per_m2": 2.0, "ceramic_surface_energy_mean_of_both_faces_J_per_m2": 3.41, "first_layer_above_highest_ceramic_atom_angstrom": 2.15, "first_layer_to_nearest_ceramic_atom": {"Al–Ta": {"least_angstrom": 2.65, "mean_angstrom": 2.72, "film_atoms": 8, "film_atoms_near_the_least": 8, "near_means_within_angstrom": 0.35}, "Al–C": {"least_angstrom": 3.6, "mean_angstrom": 3.78, "film_atoms": 8, "film_atoms_near_the_least": 7, "near_means_within_angstrom": 0.35}, "Ni–Ta": {"least_angstrom": 2.51, "mean_angstrom": 2.61, "film_atoms": 8, "film_atoms_near_the_least": 8, "near_means_within_angstrom": 0.35}, "Ni–C": {"least_angstrom": 3.5, "mean_angstrom": 3.69, "film_atoms": 8, "film_atoms_near_the_least": 7, "near_means_within_angstrom": 0.35}}, "in_the_top_angstrom_of_a_cell_of_the_bare_face": "1 Ta", "area_angstrom2": 91.7, "film_principal_strains": [0.029, -0.035], "angle_as_laid_between_film_shortest_in_plane_bond_and_face_shortest_repeat_degrees": 7.6, "k_mesh": [3, 2, 1], "crystals": ["Ta₂C is indexed in P-3m1, with a = 3.103 Å, c = 4.933 Å, as DFT relaxed it. It started from the Crystallography Open Database's entry 8101059, which PET-MAD relaxed first.", "NiAl is indexed in Pm-3m, with a = 2.857 Å, as DFT relaxed it. It started from the Crystallography Open Database's entry 9008802, which PET-MAD relaxed first."], "structure_relaxed_by_PET_MAD": {"cell_angstrom": [[-1.551, -8.061, 0.0], [10.86, -2.687, 0.0], [0.0, 0.0, 26.846]], "elements": ["Ta", "Ta", "Ta", "Ta", "Ta", "Ta", "Ta", "Ta", "Ta", "Ta", "Ta", "C", "C", "C", "C", "C", "C", "C", "C", "C", "C", "C", "Ta", "Ta", "Ta", "Ta", "Ta", "Ta", "Ta", "Ta", "Ta", "Ta", "Ta", "Ta", "Ta", "Ta", "Ta", "Ta", "Ta", "Ta", "Ta", "Ta", "Ta", "Ta", "C", "C", "C", "C", "C", "C", "C", "C", "C", "C", "C", "Ta", "Ta", "Ta", "Ta", "Ta", "Ta", "Ta", "Ta", "Ta", "Ta", "Ta", "Al", "Al", "Al", "Al", "Al", "Al", "Al", "Al", "Ni", "Ni", "Ni", "Ni", "Ni", "Ni", "Ni", "Ni", "Al", "Al", "Al", "Al", "Al", "Al", "Al", "Al", "Ni", "Ni", "Ni", "Ni", "Ni", "Ni", "Ni", "Ni", "Al", "Al", "Al", "Al", "Al", "Al", "Al", "Al", "Ni", "Ni", "Ni", "Ni", "Ni", "Ni", "Ni", "Ni", "Al", "Al", "Al", "Al", "Al", "Al", "Al", "Al", "Ni", "Ni", "Ni", "Ni", "Ni", "Ni", "Ni", "Ni"], "positions_angstrom": [[6.207, -7.166, 5.5], [3.104, -7.166, 5.5], [0.001, -7.166, 5.5], [7.758, -4.479, 5.5], [4.656, -4.479, 5.5], [1.553, -4.479, 5.5], [9.31, -7.166, 5.5], [6.207, -1.792, 5.5], [3.104, -1.792, 5.5], [0.001, -1.792, 5.5], [7.758, -9.854, 5.5], [7.758, -8.062, 6.71], [4.655, -8.062, 6.71], [1.552, -8.062, 6.71], [9.309, -5.375, 6.71], [6.206, -5.375, 6.71], [3.104, -5.375, 6.71], [0.001, -5.375, 6.71], [7.758, -2.688, 6.71], [4.655, -2.688, 6.71], [1.552, -2.688, 6.71], [0.001, -0.0, 6.71], [4.654, -6.27, 7.956], [1.551, -6.27, 7.956], [9.308, -8.957, 7.956], [6.206, -3.583, 7.956], [3.103, -3.583, 7.956], [0.0, -3.583, 7.956], [7.757, -6.27, 7.956], [3.103, -8.957, 7.956], [1.551, -0.896, 7.956], [9.308, -3.583, 7.956], [6.206, -8.957, 7.956], [6.206, -7.159, 10.38], [3.1, -7.149, 10.379], [-0.013, -7.155, 10.394], [7.784, -4.477, 10.424], [4.67, -4.478, 10.378], [1.552, -4.452, 10.392], [9.307, -7.146, 10.403], [6.224, -1.804, 10.391], [3.11, -1.783, 10.375], [-0.002, -1.776, 10.431], [7.753, -9.867, 10.427], [7.731, -8.068, 11.637], [4.628, -8.061, 11.602], [1.541, -8.04, 11.596], [9.338, -5.367, 11.704], [6.21, -5.383, 11.645], [3.117, -5.365, 11.624], [0.009, -5.365, 11.619], [7.771, -2.693, 11.697], [4.675, -2.681, 11.625], [1.595, -2.659, 11.662], [9.297, -10.742, 11.683], [4.656, -6.294, 12.898], [1.562, -6.241, 12.885], [9.315, -8.899, 12.854], [6.206, -3.602, 12.888], [3.174, -3.597, 12.869], [0.088, -3.612, 12.891], [7.764, -6.305, 12.87], [3.046, -8.949, 12.845], [1.571, -0.855, 12.888], [9.305, -3.588, 13.042], [6.122, -8.908, 12.877], [4.21, -8.429, 15.219], [3.293, -12.566, 15.161], [6.993, -9.277, 15.349], [5.981, -13.036, 15.207], [9.591, -10.1, 15.244], [8.572, -13.86, 15.362], [12.256, -10.617, 15.179], [11.314, -14.692, 15.246], [2.33, -10.239, 15.117], [3.07, -6.166, 15.102], [5.105, -10.71, 15.201], [6.068, -6.891, 15.105], [7.785, -11.566, 15.576], [8.596, -7.56, 15.077], [10.437, -12.432, 15.228], [11.095, -8.242, 15.146], [3.692, -10.544, 17.242], [4.496, -6.516, 17.209], [6.363, -11.191, 17.364], [7.221, -7.192, 17.258], [9.193, -11.94, 17.375], [9.899, -7.883, 17.272], [11.868, -12.595, 17.253], [12.618, -8.56, 17.234], [2.742, -8.212, 17.254], [1.967, -12.247, 17.251], [5.453, -8.855, 17.284], [4.651, -12.9, 17.272], [8.216, -9.591, 17.346], [7.341, -13.543, 17.348], [10.913, -10.234, 17.292], [10.1, -14.273, 17.302], [4.098, -8.538, 19.325], [3.322, -12.569, 19.325], [6.813, -9.21, 19.325], [6.037, -13.241, 19.325], [9.528, -9.882, 19.325], [8.752, -13.913, 19.325], [12.243, -10.554, 19.325], [11.467, -14.584, 19.325], [2.352, -10.218, 19.325], [3.128, -6.187, 19.325], [5.067, -10.89, 19.325], [5.843, -6.859, 19.325], [7.782, -11.562, 19.325], [8.558, -7.531, 19.325], [10.497, -12.233, 19.325], [11.273, -8.203, 19.325], [3.71, -10.554, 21.346], [4.486, -6.523, 21.346], [6.425, -11.226, 21.346], [7.201, -7.195, 21.346], [9.14, -11.897, 21.346], [9.916, -7.867, 21.346], [11.855, -12.569, 21.346], [12.631, -8.538, 21.346], [2.74, -8.203, 21.346], [1.965, -12.233, 21.346], [5.455, -8.874, 21.346], [4.68, -12.905, 21.346], [8.17, -9.546, 21.346], [7.395, -13.577, 21.346], [10.885, -10.218, 21.346], [10.11, -14.249, 21.346]]}, "structure_relaxed_by_DFT": {"cell_angstrom": [[-1.551, -8.061, 0.0], [10.86, -2.687, 0.0], [0.0, 0.0, 26.846]], "elements": ["Ta", "Ta", "Ta", "Ta", "Ta", "Ta", "Ta", "Ta", "Ta", "Ta", "Ta", "C", "C", "C", "C", "C", "C", "C", "C", "C", "C", "C", "Ta", "Ta", "Ta", "Ta", "Ta", "Ta", "Ta", "Ta", "Ta", "Ta", "Ta", "Ta", "Ta", "Ta", "Ta", "Ta", "Ta", "Ta", "Ta", "Ta", "Ta", "Ta", "C", "C", "C", "C", "C", "C", "C", "C", "C", "C", "C", "Ta", "Ta", "Ta", "Ta", "Ta", "Ta", "Ta", "Ta", "Ta", "Ta", "Ta", "Al", "Al", "Al", "Al", "Al", "Al", "Al", "Al", "Ni", "Ni", "Ni", "Ni", "Ni", "Ni", "Ni", "Ni", "Al", "Al", "Al", "Al", "Al", "Al", "Al", "Al", "Ni", "Ni", "Ni", "Ni", "Ni", "Ni", "Ni", "Ni", "Al", "Al", "Al", "Al", "Al", "Al", "Al", "Al", "Ni", "Ni", "Ni", "Ni", "Ni", "Ni", "Ni", "Ni", "Al", "Al", "Al", "Al", "Al", "Al", "Al", "Al", "Ni", "Ni", "Ni", "Ni", "Ni", "Ni", "Ni", "Ni"], "positions_angstrom": [[6.207, -7.166, 5.5], [3.104, -7.166, 5.5], [0.001, -7.166, 5.5], [7.758, -4.479, 5.5], [4.656, -4.479, 5.5], [1.553, -4.479, 5.5], [9.31, -7.166, 5.5], [6.207, -1.792, 5.5], [3.104, -1.792, 5.5], [0.001, -1.792, 5.5], [7.758, -9.854, 5.5], [7.758, -8.062, 6.71], [4.655, -8.062, 6.71], [1.552, -8.062, 6.71], [9.309, -5.375, 6.71], [6.206, -5.375, 6.71], [3.104, -5.375, 6.71], [0.001, -5.375, 6.71], [7.758, -2.688, 6.71], [4.655, -2.688, 6.71], [1.552, -2.688, 6.71], [0.001, -0.0, 6.71], [4.654, -6.27, 7.956], [1.551, -6.27, 7.956], [9.308, -8.957, 7.956], [6.206, -3.583, 7.956], [3.103, -3.583, 7.956], [0.0, -3.583, 7.956], [7.757, -6.27, 7.956], [3.103, -8.957, 7.956], [1.551, -0.896, 7.956], [9.308, -3.583, 7.956], [6.206, -8.957, 7.956], [6.204, -7.163, 10.404], [3.1, -7.156, 10.405], [-0.007, -7.158, 10.413], [7.788, -4.475, 10.442], [4.667, -4.478, 10.395], [1.553, -4.459, 10.412], [9.31, -7.151, 10.419], [6.22, -1.799, 10.414], [3.105, -1.782, 10.409], [0.0, -1.778, 10.462], [7.755, -9.869, 10.448], [7.739, -8.076, 11.644], [4.628, -8.058, 11.623], [1.545, -8.038, 11.615], [9.328, -5.37, 11.719], [6.211, -5.378, 11.646], [3.112, -5.366, 11.634], [0.008, -5.371, 11.63], [7.769, -2.691, 11.705], [4.677, -2.686, 11.636], [1.58, -2.669, 11.676], [9.303, -10.744, 11.696], [4.654, -6.283, 12.903], [1.559, -6.248, 12.897], [9.318, -8.914, 12.87], [6.21, -3.608, 12.892], [3.167, -3.589, 12.874], [0.066, -3.628, 12.907], [7.753, -6.31, 12.879], [3.055, -8.951, 12.869], [1.578, -0.858, 12.91], [9.3, -3.584, 13.07], [6.136, -8.912, 12.887], [4.22, -8.429, 15.24], [3.27, -12.564, 15.18], [6.999, -9.273, 15.365], [5.974, -13.034, 15.225], [9.573, -10.116, 15.266], [8.558, -13.862, 15.385], [12.244, -10.631, 15.206], [11.297, -14.728, 15.252], [2.311, -10.252, 15.098], [3.08, -6.203, 15.046], [5.09, -10.691, 15.182], [6.061, -6.884, 15.074], [7.765, -11.568, 15.599], [8.584, -7.547, 15.057], [10.431, -12.458, 15.23], [11.066, -8.245, 15.124], [3.68, -10.548, 17.231], [4.48, -6.517, 17.204], [6.34, -11.195, 17.362], [7.205, -7.193, 17.238], [9.186, -11.948, 17.374], [9.886, -7.893, 17.259], [11.855, -12.601, 17.249], [12.615, -8.574, 17.215], [2.734, -8.225, 17.268], [1.95, -12.239, 17.27], [5.444, -8.863, 17.295], [4.633, -12.906, 17.28], [8.202, -9.599, 17.366], [7.324, -13.549, 17.365], [10.905, -10.236, 17.298], [10.093, -14.285, 17.31], [4.086, -8.546, 19.322], [3.31, -12.577, 19.322], [6.801, -9.218, 19.322], [6.025, -13.249, 19.322], [9.516, -9.89, 19.322], [8.74, -13.92, 19.322], [12.231, -10.562, 19.322], [11.455, -14.592, 19.322], [2.34, -10.226, 19.322], [3.116, -6.195, 19.322], [5.055, -10.897, 19.322], [5.831, -6.867, 19.322], [7.77, -11.569, 19.322], [8.546, -7.538, 19.322], [10.485, -12.241, 19.322], [11.261, -8.21, 19.322], [3.698, -10.562, 21.342], [4.474, -6.531, 21.342], [6.413, -11.233, 21.342], [7.189, -7.203, 21.342], [9.128, -11.905, 21.342], [9.904, -7.874, 21.342], [11.843, -12.577, 21.342], [12.619, -8.546, 21.342], [2.728, -8.21, 21.342], [1.953, -12.241, 21.342], [5.443, -8.882, 21.342], [4.668, -12.913, 21.342], [8.158, -9.554, 21.342], [7.383, -13.584, 21.342], [10.873, -10.226, 21.342], [10.098, -14.256, 21.342]]}, "work_of_adhesion_is_capped": "The calculated work to part is larger than the metal's own work of cohesion, so the work of adhesion is the latter. The work to part is the interface's, and a margin of under about 0.1 J/m² doesn't settle which would break first.", "run_times": ["search of a film's placings with PET-MAD (130 atoms): 50 s on 16 vCPUs (Intel Xeon).", "r²SCAN+rVV10 relaxation of a slab, 5 runs (64 to 130 atoms): 55 to 271 s each on 16 vCPUs (AMD EPYC, Intel Xeon)."]}